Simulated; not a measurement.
{"formula": "BiCu3S3", "space_group": "P2_12_12_1", "property": "a first look at the phonon spectrum and its stability", "method": {"name": "harmonic phonons in a learned potential, starting from the crystal as relaxed in r²SCAN", "program": "the learned potential PET-MAD", "settings": {"potential": "PET-MAD"}, "run_in": "PET-MAD", "by_quantity": ["standard entropy: PET-MAD, harmonic, on a structure that the potential relaxed and DFT didn't, at 298 K", "heat capacity: PET-MAD, harmonic, at constant volume, on a structure that the potential relaxed and DFT didn't, at 298 K", "highest phonon at Γ without LO–TO splitting: PET-MAD, harmonic, on a structure that the potential relaxed and DFT didn't"], "in_general": "The potential, and not DFT, relaxes the crystal. Force constants come from moving each atom in a supercell. A potential has no electric fields or spins, so the LO–TO splitting is missing. In PET-MAD, 14 of 217 non-magnetic crystals known at room temperature have imaginary modes, and nine in ten of the stable ones' entropies lie within 8% of measured ones (CRC Handbook; Robie and Hemingway, 1995). The potential gives the forces, and no DFT is run. Our own scripts relax the crystal, and find the force constants and frequencies at the calculated wavevectors. phonopy interpolates, and the scripts sum over its modes."}, "notes": ["Harmonic phonons in the learned potential PET-MAD, which learned r²SCAN, from moving each atom in a supercell at least 13 Å across. The potential itself relaxed the crystal, to 18.99 Å³ per atom, and every value here is for that structure, which DFT didn't relax. The potential has no electric fields, so a polar insulator's LO–TO splitting is missing, and the top of its spectrum may be too low.", "Dispersion: every mode's frequency in cm⁻¹ along three lines from Γ, in the reciprocal axes of the conventional cell, up to the wave that doubles the primitive cell. A point with * is interpolated."], "values": {"has_no_imaginary_phonon_by_a_learned_potential": true, "lowest_optical_phonon_at_Γ_(negative_if_imaginary)_by_a_learned_potential_in_cm⁻¹": 24, "highest_phonon_at_Γ_without_the_LO_shift_by_a_learned_potential_in_cm⁻¹": 350, "lowest_phonon_among_the_waves_that_double_the_cell_(negative_if_imaginary)_by_a_learned_potential_in_cm⁻¹": 20, "most_imaginary_phonon_(negative_or_0_if_there_is_none)_by_a_learned_potential_in_cm⁻¹": 0, "top_of_the_phonon_spectrum_by_a_learned_potential_in_cm⁻¹": 350, "mean_phonon_frequency_by_a_learned_potential_in_cm⁻¹": 163, "ratio_of_the_lowest_phonon_gap's_upper_edge_to_its_lower_(1_if_there_is_no_gap)_by_a_learned_potential": 1.06, "zero-point_energy_by_a_learned_potential_in_meV_per_atom": 30.3, "vibrational_entropy_at_298_K_by_a_learned_potential_in_J/(K·mol_of_atoms)": 38.5, "harmonic_heat_capacity_at_298_K_by_a_learned_potential_in_J/(K·mol_of_atoms)": 23.3}, "structure": {"cell": {"a": 6.659, "b": 7.73, "c": 10.46}, "sites": [["Bi", "4a", 0.1232, 0.1961, 0.263], ["Cu", "4a", 0.0256, 0.5599, 0.5417], ["Cu", "4a", 0.0645, 0.1734, 0.5962], ["Cu", "4a", 0.1282, 0.3637, 0.9145], ["S", "4a", 0.0932, 0.8088, 0.4271], ["S", "4a", 0.1019, 0.8271, 0.0585], ["S", "4a", 0.118, 0.5514, 0.7491]], "relaxed_in": "r²SCAN", "starting_structure": "a measured one from the Crystallography Open Database"}, "notes_on_the_results": {"notes": ["Stability: no mode is imaginary at the wavevectors that were calculated, and the interpolation finds none between them, though it can miss a weak instability to a uniform strain.", "At Γ the optical modes are at 24, 37, 38, 39, 41, 42, 47, 48, 49, 50, 55 (×2), 56, 57, 58, 60, 61, 64, 65, 65, 67, 68, 70, 71, 73, 77, 80, 81, 88, 89, 95, 99, 102, 103, 107, 119, 120, 125, 131, 134, 137, 145, 152, 156, 159, 207, 208, 210, 211, 223, 228, 229, 230, 232, 236, 243, 245, 254, 260, 261, 261, 264, 265, 274, 280, 287, 289, 294, 307, 309, 309, 315, 317, 317, 321, 332, 335, 346, 348, 350 and 350 cm⁻¹. The whole spectrum's top is 350 cm⁻¹.", "On the zone's boundary, where a wave doubles the cell, the lowest mode at each point is 20 cm⁻¹ at q = (0, 1/2, 0), 25 cm⁻¹ at q = (0, 1/2, 1/2), 25 cm⁻¹ at q = (1/2, 0, 0), 26 cm⁻¹ at q = (1/2, 1/2, 0), 27 cm⁻¹ at q = (0, 0, 1/2), 27 cm⁻¹ at q = (1/2, 1/2, 1/2) and 28 cm⁻¹ at q = (1/2, 0, 1/2). The softest has 41% of its kinetic energy on Cu, 40% on Bi and 19% on S, and moves the atoms mostly along a. Cu moves furthest. Here q is in the reciprocal axes of the conventional cell.", "Branches, with each element's share of their kinetic energy: 44 from 0 to 137 cm⁻¹ (62% Cu, 25% Bi, 13% S); 4 from 145 to 159 cm⁻¹ (78% Cu, 13% S); 12 from 205 to 246 cm⁻¹ (75% S, 23% Cu); 20 from 254 to 335 cm⁻¹ (87% S, 11% Cu); 4 from 345 to 350 cm⁻¹ (85% S, 15% Cu). The widest gap between them spans 46 cm⁻¹. The lowest gap runs from 137 to 145 cm⁻¹, and the frequency of its upper edge is 1.06 times that of its lower edge.", "The mean frequency is 163 cm⁻¹. By element it is 72 for Bi, 112 for Cu and 245 for S. At 298 K the root-mean-square displacement along one axis, averaged over all directions, is 0.136 Å for Bi, 0.171 Å for Cu and 0.136 Å for S.", "The zero-point energy is 30.3 meV per atom, and the vibrational free energy, with it, is −36 meV per atom at 298 K, −186 at 600 K and −444 at 1000 K. At 298 K the entropy is 38.5 and the heat capacity at constant volume 23.3 J/(K·mol of atoms), which is 93% of 3R. These leave out anharmonicity, thermal expansion and any part of the electrons or spins.", "Along (ζ, 0, 0), ζ = 0: 0 (×3), 24, 37, 38, 39, 41, 42, 47, 48, 49, 50, 55 (×2), 56, 57, 58, 60, 61, 64, 65, 65, 67, 68, 70, 71, 73, 77, 80, 81, 88, 89, 95, 99, 102, 103, 107, 119, 120, 125, 131, 134, 137, 145, 152, 156, 159, 207, 208, 210, 211, 223, 228, 229, 230, 232, 236, 243, 245, 254, 260, 261, 261, 264, 265, 274, 280, 287, 289, 294, 307, 309, 309, 315, 317, 317, 321, 332, 335, 346, 348, 350, 350; ζ = 1/4*: 14, 22, 26, 30, 32, 38, 38, 41, 44, 45, 47, 49, 50, 52, 52, 55, 55, 60, 60, 63 (×2), 65, 66, 67, 68, 71, 72, 77, 78, 81, 82, 89, 90, 98, 99, 101, 106, 107, 114, 122, 125, 128, 133, 136, 148, 151, 156, 157, 206, 207, 210, 211, 227, 227, 228, 230, 234, 237, 243, 245, 259, 261, 262, 263, 266, 267, 277, 279, 287, 289, 293, 307, 308, 309, 313, 314, 319, 323, 330, 333, 345, 346, 350, 350; ζ = 1/2: 25 (×2), 30 (×2), 37 (×2), 38 (×2), 44 (×2), 48 (×2), 51 (×2), 53 (×2), 55 (×2), 63 (×2), 65 (×2), 68 (×2), 70 (×2), 76 (×2), 79 (×2), 88 (×2), 94 (×2), 104 (×2), 107 (×2), 113 (×2), 126 (×2), 134 (×2), 149 (×2), 156 (×2), 205 (×2), 210 (×2), 226 (×2), 231 (×2), 239 (×2), 244 (×2), 261 (×2), 264 (×2), 269 (×2), 279 (×2), 291 (×2), 298 (×2), 309 (×2), 310 (×2), 324 (×2), 328 (×2), 345 (×2), 350 (×2).", "Along (0, ζ, 0), ζ = 0: as above; ζ = 1/4*: 12, 20, 23, 29, 33, 34, 44 (×2), 45, 45, 47, 50, 51, 52, 54, 55, 56, 58, 59, 61, 62, 64, 65, 67, 68, 71, 72, 74, 77, 81, 82, 90, 90, 93, 97, 104, 104, 104, 117, 120, 128, 132, 134, 136, 148, 153, 155, 158, 209, 210, 211, 213, 222, 225, 228, 230, 233, 238, 242, 244, 256, 258, 261, 264, 265, 267, 274, 276, 286, 287, 300, 307, 309, 309, 315, 316, 318, 321, 332, 335, 346, 347, 350, 350; ζ = 1/2: 20 (×2), 33 (×2), 37 (×2), 43 (×2), 46 (×2), 48 (×2), 51 (×2), 54 (×2), 57 (×2), 60 (×2), 63 (×2), 66 (×2), 69 (×2), 74 (×2), 79 (×2), 86 (×2), 90 (×2), 99 (×2), 105 (×2), 118 (×2), 133 (×2), 133 (×2), 152 (×2), 155 (×2), 209 (×2), 214 (×2), 221 (×2), 229 (×2), 238 (×2), 244 (×2), 257 (×2), 262 (×2), 271 (×2), 272 (×2), 285 (×2), 306 (×2), 308 (×2), 316 (×2), 319 (×2), 334 (×2), 346 (×2), 350 (×2).", "Along (0, 0, ζ), ζ = 0: as above; ζ = 1/4*: 14, 15, 25, 29, 34 (×2), 37, 41, 43, 46, 47, 50, 51, 54, 54, 56, 58, 60, 61, 61, 64, 64, 65, 66, 68, 70, 72, 73, 77, 78, 82, 85, 90, 95, 98, 100, 104, 107, 115, 121, 126, 131, 136, 137, 148, 151, 155, 158, 207, 209, 211, 212, 220, 224, 229, 231, 237, 238, 243, 245, 257, 258, 259, 264, 266, 269, 272, 277, 288, 290, 296, 305, 309, 309, 314, 315, 319, 321, 332, 335, 346, 349, 349, 350; ζ = 1/2: 27 (×2), 28 (×2), 30 (×2), 42 (×2), 46 (×2), 51 (×2), 52 (×2), 54 (×2), 59 (×2), 62 (×2), 64 (×2), 66 (×2), 69 (×2), 73 (×2), 75 (×2), 82 (×2), 92 (×2), 98 (×2), 106 (×2), 116 (×2), 130 (×2), 137 (×2), 150 (×2), 157 (×2), 208 (×2), 213 (×2), 219 (×2), 230 (×2), 241 (×2), 242 (×2), 257 (×2), 263 (×2), 268 (×2), 276 (×2), 289 (×2), 301 (×2), 309 (×2), 314 (×2), 320 (×2), 333 (×2), 347 (×2), 350 (×2)."]}, "run_times": {"this_calculation": ["The learned potential PET-MAD, relaxation, and finite-displacement phonons in a supercell (224 atoms, 168 displacements): 2.6 min on 4 vCPUs (AMD EPYC).", "phonopy, phonon spectrum and thermal properties from given force constants (28 atoms): 2 s on 4 vCPUs (AMD EPYC).", "phonopy, phonon dispersion from given force constants (28 atoms): 2 s on 4 vCPUs (AMD EPYC).", "Together these used 11 vCPU-minutes."]}}